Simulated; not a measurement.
{"formula": "V2AlC", "space_group": "R3m", "property": "optical response and colour of a metal", "method": {"name": "r²SCAN", "program": "dft", "known_error": "In our tests on 21 metals, its reflectance near 633 nm missed the measured one by 4 percentage points in the median, but by 19 to 28 in copper, TiN and AuAl₂, and in an earlier test by 38 in VN."}, "notes": ["The spectrum is that of independent particles, without local fields or spin–orbit coupling. The free electrons' damping isn't calculated, but taken as 0.1 eV. The transitions between bands are smeared by 0.1 eV, and their lifetimes, which would smooth peaks and dips, are left out.", "A reflectance is a flat surface's at normal incidence, and the colour is that of its mirror reflection in daylight. They and ε are means over polarisations. The film is free-standing and has that mean ε, and the sunlight is AM1.5G. The sphere is far smaller than the wavelength, and a value for a range is a mean over photon energy. The dip is the lowest clear local minimum from 390 to 750 nm, and its place is only rough.", "The lowest plasmon is taken as the first energy at which ε₁ rises through zero with an ε₂ under 2, or under 5 if that zero is sharp. The strongest peak of energy loss can lie far higher. Over 8 eV ε₁ often grazes zero, so the plasmon can be many eV wide, and another zero could have counted. Its energy hasn't been tested against measurement."], "caution": "The crystal's structure or ground state is in some doubt; see the notes after the results.", "values": {"unscreened_plasma_energy_of_free_electrons_eV": 4.14, "least_unscreened_plasma_energy_over_polarisations_eV": 2.15, "polarisation_of_plasmon_and_onset": "across c", "lowest_plasmon_eV": 13.45, "interband_onset_eV": null, "reflectance_percent": {"450 nm": 43, "550 nm": 47, "633 nm": 46, "650 nm": 46}, "permittivity_at_633_nm": {"ε1": 8.7, "ε2": 18}, "dip_in_reflectance": {"wavelength_nm": 440, "reflectance_percent": 42}, "interband_ε2": {"0.5 eV": 34, "0.75 eV": 26, "1 eV": 23, "1.25 eV": 19, "1.5 eV": 19, "2 eV": 18, "3 eV": 16, "5 eV": 14}, "colour_CIELAB": {"L*": 74, "a*": -5, "b*": 3, "C*": 6}, "sunlight_absorbed_by_an_opaque_piece_percent": 48, "daylight_through_a_10_nm_film_percent": 24, "width_of_hyperbolic_range_eV": 0.0, "absorption_of_a_small_sphere_in_water_um2_per_um3": {"400 to 700 nm": 12, "700 to 1350 nm": 6.1}, "mean_interband_ε2_from_800_to_2500_nm": 23}, "structure": {"cell": {"a": 2.881, "c": 19.746}, "sites": [["V", "3a", 0, 0, 0], ["V", "3a", 0, 0, 0.2194], ["Al", "3a", 0, 0, 0.4424], ["C", "3a", 0, 0, 0.6099]], "relaxed_in": "r²SCAN", "starting_structure": "a calculated one from the Alexandria database"}, "ground_state": {"method": "r²SCAN", "program": "dft", "energy_above_hull_meV_per_atom": 16, "magnetic_order": "none"}, "notes_on_the_results": {"notes": ["The free electrons' plasma energy is 4.14 eV (4.8 across c and 2.1 along c). The plasmon is given for light polarised across c, where the crystal conducts best. That polarisation's ε₁ first rises through zero at 1.43 eV, but with an ε₂ of 17 that is too damped to count as a plasmon. The lowest zero that is sharp, or has little loss, is the plasmon at 13.45 eV.", "Up to 8 eV, the mean ε₂ of the transitions between bands has local peaks of 19 at 4.8 eV and 15 at 6.5 eV. For light polarised across c, the ε₂ of the transitions between bands is already over 1 at 0.3 eV, the lowest energy that is looked at, so no onset is given. A clear window, in which it stays under 1 just above the plasmon, is looked for only where the plasmon lies under 5 eV.", "At 633 nm, by axis, ε is 5.8 + 13i across c and 15 + 30i along c. Depending on the polarisation, it reflects 41% across c and 55% along c, a contrast of 14 points.", "Between 0.5 and 5 eV, a small sphere of it in water absorbs with its most prominent peak at 4.24 eV, where its cross-section for each volume is 34 μm² per μm³ and ε is 0.64 + 12i for the polarisation that absorbs most. The sphere's plasmon needs ε₁ near −3.5 and a small ε₂.", "From 0.37 eV to 1.42 eV, ε₁ is negative for one polarisation and positive for another, and that is the widest of several such stretches. But to count as hyperbolic it has to be larger in size than ε₂ in both, and no such range is 0.05 eV wide. Within that stretch it comes nearest at 0.73 eV, where ε is −24 + 33i across c and 17 + 24i along c.", "The remaining notes are on the crystal's structure and ground state.", "The crystal lies 16 meV per atom above another structure of this formula, one from the Materials Project in space group P6_3/mmc."]}, "run_times": {"this_property": ["r²SCAN single point with independent-particle optics (4 atoms, 1,350 k-points, 27 empty bands): 13 min on 4 vCPUs (AMD EPYC)."]}}